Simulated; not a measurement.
{"material": "amorphous In₈Sb₇Te₆₁Se₂₄", "family": "infrared chalcogenide glasses", "design": {"base": "Te", "second": "Se", "second_percent": 24, "third": "In", "third_percent": 8, "fourth": "Sb", "fourth_percent": 7}, "nominal_atomic_percent": {"In": 8.0, "Sb": 7.0, "Se": 24.0, "Te": 61.0}, "method": "One cell of this glass, which learned potentials quenched from the melt and DFT then relaxed. One cell's values scatter about the glass's. The melts were cooled under a load, which was chosen to bring six trial glasses near their measured densities. So fast a quench leaves more disorder than a real glass has, and the composition may really crystallise or unmix. VASP then calculated the cells in r²SCAN+rVV10 at one k-point, without spin. A cell counts as relaxed if no force is over 0.15 eV/Å. A learned potential proposes how the ions follow a strain or a field, and directions in which it slides are pinned. That can leave one cell's modulus a fifth too high. The moduli are Voigt's averages, an upper bound. Neighbours are counted within 0.4 Å of the sum of their covalent radii but not across four-membered rings, and their means are over the atoms. The mean bond length averages each kind of bond's median. The formation energy is from the elements' crystals and molecules, whose runs had their own cutoff and k-meshes, with no correction. The electrons' responses are plain r²SCAN's. The spectrum is of independent electrons on a finer mesh, with the empty bands raised by HSE06's shift. Tauc's line is fitted where α is 100,000 to 400,000 per cm. The index is at 1550 nm, from that spectrum alone. The index leaves out the defects' absorption, below the Tauc gap or under 0.25 eV in r²SCAN. A nearly gapless cell's index can be a fifth from the others'.", "check_against_measurements": {"summary": "Against measurements on chalcogenide films and glasses, this method's mean error, and its root-mean-square error in a change, were: density 3% low and 4% (32 cases, and 1 with no value); Young's modulus 14% low and 20% (32 cases); index 7% high and 11% (18 cases); dielectric constant κ 4% high and 24% (8 cases, and 2 with no value); Tauc gap 22% low and 29% (27 cases). Over amorphous materials of all sorts, they were 1% high and 2% for 50 bond lengths, and 1% high and 13% for 53 coordination numbers. Between like materials the Tauc gap did no better than predicting no change. There were too few cases to judge dielectric constant κ. No formation energy or thermal conductivity was compared.", "properties": {"density": {"bar": "met", "least_change_taken_as_resolved": "10%"}, "Young's modulus": {"bar": "missed, with an error in a change of 20%, against a bar of 13% and 44% for predicting no change", "least_change_taken_as_resolved": "22%"}, "refractive index": {"bar": "missed, with an error in a change of 11%, against a bar of 3.5% and 22% for predicting no change", "least_change_taken_as_resolved": "13%"}, "mean bond length": {"bar": "missed, with an error in a change of 2.7% among films, against a bar of 2% and 22% for predicting no change", "least_change_taken_as_resolved": "4%"}, "mean coordination number": {"bar": "missed, with an error in a change of 13% (15% among films), against a bar of 10% and 69% for predicting no change", "least_change_taken_as_resolved": "17%"}}, "failed": {"Tauc gap, between like materials": "an error in a change of 29%, against a bar of 9% and 24% for predicting no change"}}, "atoms_in_the_cell": {"In": 7, "Sb": 7, "Se": 24, "Te": 60}, "density_g_per_cm3": 5.756, "youngs_modulus_gpa": 22.838, "mean_coordination": 2.49, "mean_bond_length_angstrom": 2.78, "formation_energy_ev_per_atom": -0.044, "bulk_modulus_gpa": 19.815, "shear_modulus_gpa": 8.731, "failures": [], "structure_from_the_learned_potential": {"cubic_cell_side_angstrom": 14.72, "positions_angstrom": {"In": [[14.251, 6.146, 10.307], [10.413, 6.619, 10.89], [8.705, 4.621, 13.564], [11.354, 8.635, 7.818], [5.517, 7.264, 3.076], [12.989, 4.819, 6.501], [8.972, 2.089, 5.364]], "Sb": [[6.722, 3.16, 2.355], [10.751, 2.732, 1.913], [13.455, 12.333, 13.073], [4.506, 5.312, 14.489], [6.746, 7.421, 11.354], [7.903, 3.774, 9.981], [12.601, 4.39, 13.425]], "Se": [[3.297, 6.484, 1.832], [8.191, 6.342, 9.234], [0.905, 4.969, 6.747], [10.538, 9.194, 10.201], [5.383, 8.345, 13.872], [13.569, 9.891, 7.257], [7.868, 9.975, 10.764], [10.352, 3.943, 11.524], [12.739, 6.842, 12.364], [12.008, 10.0, 13.992], [0.857, 11.897, 14.711], [10.182, 0.524, 3.672], [4.148, 9.282, 4.269], [3.985, 2.858, 0.727], [12.085, 1.565, 14.621], [10.885, 5.23, 0.475], [9.897, 2.721, 7.669], [6.831, 5.577, 1.191], [7.19, 9.264, 2.58], [12.231, 6.17, 8.663], [6.391, 4.489, 12.068], [8.76, 7.267, 13.003], [8.668, 4.216, 3.82], [6.579, 11.838, 0.561]], "Te": [[12.488, 2.232, 7.438], [4.19, 3.631, 4.889], [2.376, 3.694, 11.665], [4.06, 11.904, 0.71], [13.327, 3.651, 3.323], [2.273, 12.48, 9.687], [1.714, 7.776, 9.686], [9.679, 12.952, 1.323], [11.811, 6.305, 4.49], [0.779, 14.257, 1.254], [2.109, 9.723, 2.859], [6.329, 1.064, 5.713], [2.158, 1.372, 4.826], [0.064, 7.963, 3.845], [6.747, 12.314, 7.837], [3.845, 10.563, 8.326], [0.172, 13.742, 6.981], [6.763, 14.507, 3.26], [3.777, 5.566, 9.187], [2.19, 5.478, 4.183], [13.125, 8.883, 1.518], [1.283, 11.969, 4.918], [3.806, 14.427, 8.233], [7.425, 9.823, 6.783], [11.126, 9.784, 3.247], [0.689, 8.217, 6.821], [9.655, 10.938, 14.117], [4.339, 1.499, 10.402], [5.8, 11.55, 11.247], [10.821, 12.461, 11.221], [3.806, 10.017, 12.864], [12.398, 13.928, 1.235], [3.963, 12.226, 5.907], [10.432, 0.459, 11.545], [14.663, 3.344, 10.34], [8.696, 11.117, 4.7], [13.024, 12.755, 9.316], [5.328, 1.059, 14.106], [5.478, 3.267, 8.342], [8.325, 2.084, 0.212], [4.084, 13.758, 3.088], [0.081, 5.092, 0.589], [1.039, 2.397, 7.228], [12.88, 14.521, 5.18], [1.086, 1.268, 13.735], [14.623, 10.384, 11.279], [0.868, 9.148, 13.65], [10.724, 11.702, 6.555], [13.203, 12.162, 3.587], [9.694, 7.22, 6.066], [4.356, 7.301, 7.02], [7.057, 13.336, 13.078], [9.32, 8.149, 1.816], [0.986, 2.523, 2.464], [7.825, 0.502, 10.633], [1.598, 6.078, 13.152], [3.176, 14.485, 12.673], [6.209, 5.829, 5.509], [14.402, 14.451, 11.148], [9.25, 13.574, 7.959]]}}, "structure_relaxed_by_dft": {"cubic_cell_side_angstrom": 14.787, "positions_angstrom": {"In": [[14.358, 6.16, 10.298], [10.515, 6.678, 10.983], [8.796, 4.624, 13.613], [11.509, 8.545, 7.882], [5.547, 7.328, 3.108], [13.076, 4.814, 6.395], [9.112, 2.156, 5.378]], "Sb": [[6.789, 3.23, 2.424], [10.78, 2.699, 1.955], [13.568, 12.389, 13.145], [4.464, 5.291, 14.596], [6.803, 7.459, 11.339], [7.984, 3.798, 10.054], [12.691, 4.416, 13.56]], "Se": [[3.314, 6.566, 1.859], [8.265, 6.382, 9.301], [0.927, 5.01, 6.776], [10.751, 9.21, 10.26], [5.268, 8.23, 13.979], [13.619, 9.914, 7.164], [7.833, 9.97, 10.73], [10.461, 3.992, 11.569], [12.888, 6.825, 12.446], [11.947, 9.884, 13.881], [0.864, 11.963, 0.2], [10.268, 0.506, 3.711], [4.147, 9.432, 4.245], [3.981, 2.831, 0.911], [12.226, 1.546, 0.027], [10.917, 5.236, 0.492], [10.01, 2.547, 7.763], [6.837, 5.619, 1.242], [7.102, 9.414, 2.594], [12.295, 6.069, 8.68], [6.491, 4.4, 12.14], [8.784, 7.296, 13.056], [8.766, 4.297, 3.852], [6.519, 11.652, 0.42]], "Te": [[12.604, 2.248, 7.554], [4.257, 3.677, 4.911], [2.55, 3.798, 11.702], [3.968, 11.865, 0.578], [13.347, 3.621, 3.429], [2.599, 12.728, 9.555], [1.786, 7.814, 9.824], [9.722, 13.03, 1.021], [11.821, 6.449, 4.508], [0.762, 14.346, 1.372], [2.138, 9.927, 2.798], [6.483, 1.103, 5.749], [2.177, 1.363, 4.969], [0.156, 8.118, 3.853], [6.5, 12.281, 7.631], [3.812, 10.677, 8.098], [0.176, 13.816, 7.147], [6.927, 14.56, 3.295], [3.769, 5.748, 9.291], [2.259, 5.527, 4.159], [12.796, 8.687, 1.251], [1.139, 12.107, 4.774], [3.981, 14.627, 8.024], [7.281, 9.726, 6.576], [11.127, 9.883, 3.193], [0.743, 8.343, 6.629], [9.575, 10.875, 14.049], [4.452, 1.568, 10.315], [5.83, 11.569, 11.163], [10.835, 12.419, 11.438], [3.635, 9.9, 13.081], [12.446, 13.931, 1.223], [4.0, 12.55, 5.523], [10.482, 0.373, 11.677], [0.059, 3.374, 10.531], [8.78, 11.247, 4.792], [13.314, 12.733, 9.353], [5.243, 1.064, 14.294], [5.575, 3.291, 8.356], [8.373, 2.101, 0.252], [4.201, 14.027, 3.01], [0.064, 5.119, 0.668], [1.111, 2.498, 7.37], [12.856, 14.714, 5.507], [1.064, 1.226, 13.904], [14.774, 10.428, 11.34], [0.9, 9.168, 13.736], [10.657, 11.766, 6.746], [13.129, 12.243, 3.838], [9.704, 7.328, 6.106], [4.403, 7.399, 7.024], [6.971, 13.209, 13.117], [9.241, 8.475, 1.644], [0.98, 2.501, 2.66], [7.891, 0.495, 10.741], [1.612, 6.051, 13.297], [3.141, 14.61, 12.775], [6.237, 5.855, 5.539], [14.454, 14.496, 11.316], [9.028, 13.416, 8.38]]}}, "run_times": ["melt and quench on a learned NEP in LAMMPS, and an anneal on PET-MAD-S 1.6, 6 runs (98 to 102 atoms): 707 to 1,284 s each on 4 vCPUs (AMD EPYC, Intel Xeon).", "r²SCAN+rVV10 relaxation in VASP, 6 runs (98 to 102 atoms): 1,039 to 4,219 s each on 16 vCPUs (AMD EPYC, Intel Xeon).", "r²SCAN response to a field in VASP, with no result, 3 runs: 126 to 187 s each on 16 vCPUs (AMD EPYC).", "r²SCAN+rVV10 elastic constants in VASP, 6 runs (98 to 102 atoms): 1,232 to 1,728 s each on 16 vCPUs (AMD EPYC, Intel Xeon).", "HSE06 levels in VASP, 4 runs (98 to 102 atoms): 244 to 352 s each on 16 vCPUs (AMD EPYC).", "r²SCAN optical spectrum in VASP, 4 runs (98 to 102 atoms): 700 to 1,171 s each on 16 vCPUs (AMD EPYC, Intel Xeon).", "r²SCAN response to a field in VASP (102 atoms): 6,126 s on 16 vCPUs (AMD EPYC).", "r²SCAN+rVV10 force constants in VASP (102 atoms): 849 s on 16 vCPUs (AMD EPYC)."]}